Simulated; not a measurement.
{"title": "On bare wurtzite ZnO(10-10), MoF₆ converts the oxide: one Zn atom leaves with F ligands, and the rest of the reagent stays", "sort": "conversion", "process": "A model of a step in thermal atomic layer etching. Materials and reagents are varied systematically, so this pair needn't be a known or workable etch.", "surface": "bare wurtzite ZnO(10-10). The reacting atom is one of the top Zn atoms, chosen for its low coordination. It starts with 3 O as neighbours.", "notation": "Each energy is that of its equation's right side less the left, so it's negative where energy is released. What isn't in square brackets is a gas.", "series": [{"series": "On oxides, MoF₆ converts the oxide: a metal atom leaves with F ligands, and the rest of the reagent stays", "what_changes": "the surface", "here": "bare wurtzite ZnO(10-10)"}, {"series": "On bare wurtzite ZnO(10-10), a reagent converts the oxide: one Zn atom leaves with F ligands, and the rest of the reagent stays", "what_changes": "the reagent", "here": "MoF₆"}], "method": {"slab": "The slab was cut from the bulk crystal, with 4 bilayers, of which the lowest 2 are held. Its back is bare and relaxed. For this record DFT relaxed all but the 64 held atoms of the slab's 128 (Zn₆₄O₆₄), in a periodic cell of 12.23 by 12.23 Å at 116° (1.34 nm²) that is 30 Å high.", "dft": "Plane-wave PAW DFT in our DFT code, with a cutoff of 570 eV (around which the plane waves fade out), the Γ point alone, Gaussian smearing of 0.02 eV and a dipole correction. Each gas is one molecule in a box, at the same cutoff. Structures were converged on r²SCAN+rVV10's own forces, to 0.03 eV/Å unless a doubt says otherwise, by our optimiser, in which a learned potential only chooses the next point. Each energy is then a single point with a search for lower electronic states, magnetic ones included. The values in HSE06-D3(BJ), rev-vdW-DF2, RPBE and ωB97M-V are such single points on r²SCAN+rVV10's structures, and not those methods' own minima or saddles. RPBE has no dispersion term, so can put a state that dispersion binds, as it does a large adsorbed molecule, far too high.", "search": "Each changed surface was searched with the potential PET-MAD-S 1.6, learned from r²SCAN without spin, with D3(BJ) added, in 480 relaxations from random starts, short hot dynamics, ligands placed anew and hops of anions. Only forms in which every ligand is whole and bonded to some metal atom or the new centre, and no other metal atom has moved by over 1.6 Å, were counted. Those counts include a deeper search, from new starts and with more moves of anions, for the surface with 1 Mo in place of its Zn atom, and 4 F adsorbed. Molecules' shapes and spins were searched with the learned potential OrbMol-v2. DFT relaxed the lowest one or few of each, and its own lowest is given. A lower form may exist."}, "known_errors": ["This sort of step hasn't been checked against measurements on surfaces.", "A search with twice the effort and another seed led DFT to a form of one of the changed surfaces over 0.1 eV lower in 11 of 46 repeated cases (by up to 1.33 eV). Those repeats were made without any deeper search. On halides, slabs with 1.5 to 2.1 times the atoms changed 12 cases' energies by 0.076 eV on average (2.1% of their mean size), and by at most 0.22. VASP, on the same structures and where it found the same total moments, changed 26 cases' energies by 0.035 eV on average (1.3% of their mean size), and by at most 0.18. A finer k-mesh changed 24 cases' energies by 0.007 eV on average (0.2% of their mean size), and by at most 0.08.", "With two or more ligands on the atom, one search alone can miss a far lower form. ", "Molecules and crystals passed our check of the changes between like cases, against measured or tabulated enthalpies, which include the vibrations that these energies lack. r²SCAN+rVV10's mean errors, with their shares of the enthalpies' mean size, were 0.17 eV (5%) for 19 sublimations of halides, 0.10 eV (9%) for 13 gaseous dimers and adducts, 0.31 eV (33%) for 9 gas reactions that each exchange two to four F for Cl (half of it from InF₃ alone) and 0.33 eV (35%) for 4 reactions that form gaseous acetylacetonates. In the first two groups its values mostly lie above the enthalpies. On r²SCAN+rVV10's structures the four shares were 4, 8, 50 and 52% in HSE06-D3(BJ); 11, 10, 39 and 46% in rev-vdW-DF2; 43, 42, 41 and 53% in RPBE; 4, 5, 35 and 24% in ωB97M-V.", "Energies are electronic ones, extrapolated to no smearing, with no zero-point, thermal or entropy terms and no spin–orbit coupling. They hold for this slab and coverage, and the slab's size wasn't varied for this case.", "These are differences between minima. No barrier was calculated, nor any decomposition of the ligands, and each gas is the one written molecule, though some would condense or form larger ones.", "A conversion counts from the free reagent and the bare surface, so it includes the binding of all that stays. The merely adsorbed reagent may lie far lower, so a negative value doesn't show that the oxide is etched."], "values": [{"quantity": "energy of the conversion", "definition": "[the starting surface] + MoF₆ → [the surface with 1 Mo in place of its Zn atom, and 4 F adsorbed] + ZnF₂", "eV": {"r²SCAN+rVV10": -1.48, "HSE06-D3(BJ)": -1.63, "rev-vdW-DF2": -1.27, "RPBE": -1.03, "ωB97M-V": -1.9}, "agreement": "The 4 methods with dispersion agree on the sign, and span 0.63 eV, or 43% of r²SCAN+rVV10's value. RPBE, without dispersion, has the same sign as r²SCAN+rVV10."}], "notes": ["In the converted surface, 1 of the surface's own O has changed site. That state's energy includes this, on which the methods can differ much."], "states": {"about": "All of these are r²SCAN+rVV10's, unless a key names another method. An atom's number is its place in the cell, and a bonded neighbour is any atom within about 1.3 times the sum of the covalent radii. A slab's gap and edges are those of the whole thin slab at its k-points, surface states and underside included, so they aren't the material's own. Where a molecule has no bound empty level, its LUMO is a state of its box. The dipole is the whole cell's, and is positive where its positive end is on top. Numbers differ from state to state. Positions are those of the reacting atom, its ligands and their bonded neighbours, or of the atoms around a vacancy, with the vacuum along +z.", "each": [{"state": "the starting surface", "formula": "Zn₆₄O₆₄", "bonded_neighbours_Å": {"Zn115": "O123 1.84, O107 1.91, O110 1.91"}, "bonds_that_tie_it_to_the_surface_Å": {"Zn115": [1.84, 1.91, 1.91]}, "bader_charges_e": {"Zn115": 1.25}, "gap_eV": {"r²SCAN+rVV10": 1.26, "HSE06-D3(BJ)": 2.55}, "band_edges_from_the_vacuum_eV": {"r²SCAN+rVV10": {"highest_filled": -5.91, "lowest_empty": -4.65}, "HSE06-D3(BJ)": {"highest_filled": -6.72, "lowest_empty": -4.17}}, "dipole_e_Å": -0.02, "positions_Å": "O107 -3.77 9.94 14.35; O110 -5.47 7.20 14.35; Zn115 -3.92 8.13 14.97; O123 -2.39 7.18 15.32"}, {"state": "MoF₆", "formula": "MoF₆", "bonded_neighbours_Å": {"Mo1": "F5 1.83, F4 1.83, F7 1.83, F3 1.83, F6 1.83, F2 1.83"}, "bader_charges_e": {"Mo1": 3.25, "F7": -0.54}}, {"state": "the surface with 1 Mo in place of its Zn atom, and 4 F adsorbed", "formula": "MoZn₆₃O₆₄F₄", "other_starts_relaxed_by_dft_lie_higher_by_eV": [0.0, 0.2, 0.45, 0.45, 0.49, 0.53], "bonded_neighbours_Å": {"Mo128": "O110 1.74, O122 1.83, O127 1.86, O107 2.27, F131 1.91, F132 1.95"}, "bonds_that_tie_it_to_the_surface_Å": {"Mo128": [1.74, 1.83, 1.86, 2.27]}, "ligands'_bonds_to_metal_atoms_Å": ["F: F129–Zn103 2.03, F129–Zn104 2.06, F129–Zn119 2.08", "F: F130–Zn116 1.96, F130–Zn117 1.95", "F: F131–Mo128 1.91", "F: F132–Mo128 1.95"], "bader_charges_e": {"Mo128": 2.92, "F129": -0.78, "F130": -0.75, "F131": -0.65, "F132": -0.69, "sum over the ligands": -2.87}, "gap_eV": {"r²SCAN+rVV10": 1.32, "HSE06-D3(BJ)": 2.62}, "band_edges_from_the_vacuum_eV": {"r²SCAN+rVV10": {"highest_filled": -6.41, "lowest_empty": -5.08}, "HSE06-D3(BJ)": {"highest_filled": -7.24, "lowest_empty": -4.62}}, "dipole_e_Å": -0.37, "positions_Å": "Zn103 -7.27 8.28 14.39; Zn104 -5.47 10.96 14.49; O107 -3.85 9.86 14.40; O110 -4.98 6.77 16.65; Zn116 -7.18 2.62 15.34; Zn117 -5.75 5.02 15.94; Zn119 -9.16 11.36 14.94; O122 -2.75 7.31 15.06; O127 -5.39 7.68 14.21; Mo128 -4.31 8.04 15.68; F129 -7.39 10.26 14.80; F130 -6.76 3.69 16.93; F131 -3.27 9.12 16.87; F132 -5.65 9.35 16.23"}, {"state": "ZnF₂", "formula": "ZnF₂", "bonded_neighbours_Å": {"Zn1": "F3 1.71, F2 1.71"}, "bader_charges_e": {"Zn1": 1.36, "F2": -0.68, "F3": -0.68}, "homo_lumo_gap_eV": {"r²SCAN+rVV10": 6.46, "HSE06-D3(BJ)": 7.92}, "positions_Å": "Zn1 8.00 8.00 8.00; F2 8.52 7.80 6.38; F3 7.49 8.20 9.62"}]}, "run_times": ["r²SCAN+rVV10 relaxation in our DFT code, with the learned potential PET-MAD choosing the steps, 8 runs (128 to 132 atoms): 30 to 211 s each on 16 vCPUs (AMD EPYC, Intel Xeon).", "r²SCAN+rVV10 single point in our DFT code, with a search for lower electronic states, 8 runs (128 to 132 atoms): 71 to 300 s each on 16 vCPUs (AMD EPYC, AMD EPYC 9755, Intel Xeon).", "search for low forms with the learned potential PET-MAD and D3(BJ), 3 runs (129 to 132 atoms): 1,303 to 2,785 s each on 16 vCPUs (AMD EPYC).", "search for low forms with the learned potential PET-MAD and D3(BJ), 2 runs (128 to 129 atoms): 1,570 to 2,413 s each on 32 vCPUs (AMD EPYC).", "rev-vdW-DF2 single point in our DFT code, with a search for lower electronic states, 2 runs (128 to 132 atoms): 40 to 166 s each on 16 vCPUs (AMD EPYC, AMD EPYC 9755).", "RPBE single point in our DFT code, with a search for lower electronic states, 2 runs (128 to 132 atoms): 31 to 51 s each on 16 vCPUs (AMD EPYC).", "HSE06-D3(BJ) single point in our DFT code, with a search for lower electronic states (128 atoms): 13 s on one H200.", "ωB97M-V single point in our DFT code, with a search for lower electronic states (128 atoms): 30 s on one H100.", "search for a molecule's low forms with the learned potential OrbMol-v2, 2 runs (3 to 7 atoms): 10 to 17 s each on 8 vCPUs (AMD EPYC, Intel Xeon).", "r²SCAN+rVV10 relaxation of a molecule in our DFT code, with the learned potential OrbMol-v2 choosing the steps, 2 runs (3 to 7 atoms): 16 to 21 s each on 16 vCPUs (AMD EPYC).", "r²SCAN+rVV10 single point of a molecule in our DFT code, with a search for lower electronic states, 2 runs (3 to 7 atoms): 30 to 43 s each on 8 vCPUs (AMD EPYC).", "rev-vdW-DF2 single point of a molecule in our DFT code, with a search for lower electronic states, 2 runs (3 to 7 atoms): 16 to 20 s each on 8 vCPUs (AMD EPYC).", "RPBE single point of a molecule in our DFT code, with a search for lower electronic states, 2 runs (3 to 7 atoms): 10 to 12 s each on 8 vCPUs (AMD EPYC).", "HSE06-D3(BJ) single point of a molecule in our DFT code, with a search for lower electronic states (7 atoms): 9 s on one H200.", "ωB97M-V single point of a molecule in our DFT code, with a search for lower electronic states (7 atoms): 19 s on one H200.", "HSE06-D3(BJ) single point in our DFT code, with a search for lower electronic states (132 atoms): 407 s on 16 vCPUs (Intel Xeon).", "ωB97M-V single point in our DFT code, with a search for lower electronic states (132 atoms): 2,587 s on 16 vCPUs (Intel Xeon).", "HSE06-D3(BJ) single point of a molecule in our DFT code, with a search for lower electronic states (3 atoms): 22 s on 8 vCPUs (AMD EPYC).", "ωB97M-V single point of a molecule in our DFT code, with a search for lower electronic states (3 atoms): 60 s on 8 vCPUs (AMD EPYC)."]}